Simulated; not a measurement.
{"formula": "BaYb2NiO5", "space_group": "Immm", "property": "phonon spectrum", "method": {"name": "harmonic phonons by finite displacements in r²SCAN+U", "program": "The DFT code for the forces and phonopy 4.13 for the interpolation, with our own scripts for the force constants and sums", "known_error": "Our tests against measurement had no spectrum whose electrons changed their state."}, "notes": ["Wavevectors q are in the reciprocal axes of the conventional cell.", "The values leave out spin–orbit coupling.", "The remaining notes are on the crystal's structure and ground state.", "A real form can lie above another if it is made at high pressure or temperature. DFT can also misrank two forms, as r²SCAN puts rutile above anatase, and hcp Co above bcc.", "r²SCAN binds trivalent Yb too weakly, by about 0.6 eV for each Yb atom beyond its usual error, and divalent YbCl₂ by 0.4, in our tests against measurement. It also puts Yb's filled 4f levels too high, which narrows the gap of a compound of divalent Yb or closes it.", "The ground state's two gaps alone don't show whether spin–orbit coupling has inverted the bands.", "Beside the open 4f shell of trivalent Ce, Eu or Yb, the gap in r²SCAN+U usually opens at the 4f levels, and was 4 to 8 times too narrow in our tests on five oxides.", "r²SCAN+U can choose the wrong magnetic order, or give one to a crystal that really has none."], "caution": "Some of these results are doubtful; see the notes after them.", "values": {"has_imaginary_modes": null, "highest_frequency_cm-1": null, "mean_frequency_cm-1": null, "zero_point_energy_meV_per_atom": null, "vibrational_entropy_J_per_K_mol_atoms": null, "isochoric_heat_capacity_J_per_K_mol_atoms": null}, "structure": {"cell": {"a": 3.748, "b": 5.689, "c": 11.19}, "sites": [["Ba", "2a", 0, 0, 0], ["Yb", "4j", 0.5, 0, 0.2968], ["Ni", "2c", 0.5, 0.5, 0], ["O", "2d", 0.5, 0, 0.5], ["O", "8l", 0, 0.2395, 0.3499]], "relaxed_in": "r²SCAN+U (U = 2.4 eV on Ni)", "starting_structure": "a measured one from the Crystallography Open Database"}, "ground_state": {"method": "r²SCAN+U", "program": "dft", "energy_above_hull_meV_per_atom": 19, "magnetic_order": "antiferromagnetic"}, "notes_on_the_results": {"notes": ["The spectrum isn't settled, since shifts of the atoms by about 0.003 Å changed the energy or the moments by more than harmonic forces allow.", "So the following numbers, which the forces give all the same, don't count as values. They may be far off, and show neither that the crystal is stable nor that it would distort. They were found by frozen waves at 6 distinct wavevectors, interpolated by phonopy from a superlattice that is at least 7 Å across. Its magnetic state has less symmetry than its space group, as has any distortion that comes with it, which can split modes, and where it makes two kinds of one named point, the softer is listed. The lowest mode is 11 cm⁻¹ at q = (1/2, 0, 1/2).", "At Γ the 24 optical modes run from 56 to 789 cm⁻¹. No mode elsewhere is higher.", "On the zone's boundary, where a wave doubles the cell, the lowest mode at each point is 11 cm⁻¹ at q = (1/2, 0, 1/2), 46 cm⁻¹ at q = (0, 0, 1), 50 cm⁻¹ at q = (0, 1/2, 1/2) and 77 cm⁻¹ at q = (1/2, 1/2, 0). The softest has 95% of its kinetic energy on O. O moves furthest.", "With every imaginary mode, which is 0.2% of all, taken as a real one of the same size, the sums over the zone give a mean frequency of 273 cm⁻¹, a zero-point energy of 50.8 meV per atom, and at 298 K an entropy of 25.8 and a heat capacity of 21.0 J/(K·mol of atoms). The lowest gap in the spectrum runs from 574 to 734 cm⁻¹.", "The remaining notes are on the crystal's structure and ground state.", "Another structure of this formula, a measured one (COD 1006038) in space group Pnma, lies 19 meV per atom below the crystal."]}, "run_times": {"this_property": ["r²SCAN+U single point, 50 runs (spin-polarised): from 58 s (18 atoms, 240 k-points) to 57 min (36 atoms, 120 k-points) on 16 vCPUs, summing to 12 h.", "r²SCAN+U single point, 32 runs (spin-polarised): from 6.3 min (18 atoms, 240 k-points) to 2.1 h (36 atoms, 120 k-points) on 32 vCPUs, summing to 17 h.", "r²SCAN+U single point, with its SCF unconverged, 51 runs (spin-polarised): from 8.9 min (18 atoms, 240 k-points) to 2.2 h (36 atoms, 120 k-points) on 16 vCPUs, summing to 33 h.", "PBEsol+U single point, 3 runs (18 atoms, spin-polarised): from 10 s (30 k-points, light settings) to 57 s (36 k-points) on 4 vCPUs (AMD EPYC), summing to 88 s.", "PBEsol+U single point, 2 runs (18 atoms, spin-polarised): 26 s (200 k-points) and 36 s (240 k-points) on 16 vCPUs (AMD EPYC).", "PBEsol+U search for the lowest filling of the orbitals, 2 runs (18 atoms, 15 k-points, spin-polarised, light settings): 7 to 93 s each on 4 vCPUs (AMD EPYC).", "PBEsol+U relaxation (18 atoms, 72 k-points, spin-polarised, 6 steps): 36 s on 16 vCPUs (AMD EPYC).", "PBEsol+U single point with band energies, 2 runs (18 atoms, 200 k-points, spin-polarised): 36 s (bands at 35 k-points) and 45 s (bands at 155 k-points) on 16 vCPUs (AMD EPYC).", "PBEsol+U DFPT permittivity and Born charges with their ground state, stopped by an error (18 atoms, 200 k-points, spin-polarised): 1.8 h on 16 vCPUs (AMD EPYC).", "phonopy, phonon spectrum and thermal properties from given force constants (9 atoms): 2 s on 4 vCPUs (AMD EPYC).", "Together these used 1280 vCPU-hours."]}}